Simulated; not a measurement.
{"step": "CO* → C* + O*", "face": "θ-CuAl₂(101)", "about": "Part of a network of reactions for the thermal atomic layer deposition of CuAl2 on itself. The slab was cut from the crystal at rev-vdW-DF2's lattice (a = 6.044, c = 4.870 Å), and is 6.3 Å thick, with its lowest 42% of atoms held and Al and Cu outermost. In rev-vdW-DF2 its surface energy is 20% above that of the lowest face that was tried, (001), at chemical potentials midway between those of the film's equilibria with its two neighbouring solids. In rev-vdW-DF2's tests of this slab with Cl, CO and an adatom, a finer k-mesh than the energies' moved an energy of adsorption by up to 0.03 eV (2.5%), a wider cell (where the site was the same) by 0.01 eV (1.1%), and more held layers by 0.11 eV (10.4%), where the percentages are of those energies' mean size. By rev-vdW-DF2's static energies this ending would take up more Al even at the film's Al-poor limit, so a lone fragment here binds to a face that would probably be partly covered. The film is taken to be this form of the crystal, though it may grow in another, or be amorphous.", "method": "Plane-wave PAW DFT in our DFT code. rev-vdW-DF2 made the structures and vibrations, from starts that learned potentials proposed, and r²SCAN+rVV10, optB88-vdW and RPBE are single points on those structures. optB88-vdW is close kin to rev-vdW-DF2, so their agreement shows little, and RPBE has no dispersion, so it binds large fragments too weakly. A star marks what is adsorbed. Each fragment is alone in its cell on a clean face, where a film that grows is crowded and rough. Energies are electronic, with no zero-point energy unless they say so. The slab is Al48Cu24, with its lowest 30 atoms held, in a cell of 1.41 nm² by 20 Å, with a dipole correction. Its k-mesh is 2×2 shifted for structures and 3×3 shifted for energies, which are extrapolated from a Gaussian smearing of 0.2 eV. Each energy had a search for lower electronic states. rev-vdW-DF2's also tested for a magnet, and the other methods have spin only where it found one. Wavenumbers are with the slab held still, so by the reduced mass the stretch of a bond to one of its atoms is too low, by up to about half where that atom is much the lighter. Reactants and products are each at their lowest found, and apart, from runs that aren't among those timed here. Free molecules and solids were relaxed in rev-vdW-DF2 too, in cells and meshes of their own, and each method has one cutoff for them and the slab. Atoms count as bonded within 1.22 times the sum of their covalent radii plus 0.1 Å, and hollows of different stacking aren't told apart.", "search": "The learned potential PET-MAD began 18 scans and 40 guesses with the bonds half made, and refined the lowest, which it also tried at 24 other places. Another learned potential climbed from 32 copies of the lowest tops. DFT tried 3 of the lowest paths, and a lower one may exist. Moves between sites and conformers are taken to be faster than the step. One calculator jumped between all these structures, which is the likely cause of any warning on its trajectory's energy.", "known_errors": ["Against 15 barriers of small molecules on Ru, Rh, Ir and NiAl, derived from measurements (three are those of functionals that match molecular beams, one of them RPBE), the mean absolute error was 0.41 eV (46% of the mean size) in rev-vdW-DF2, 0.50 (55%) in r²SCAN+rVV10, 0.35 (39%) in optB88-vdW and 0.16 (18%) in RPBE. On average rev-vdW-DF2 put the 7 from the gas 0.56 eV (77%) too low, the 5 splittings on the surface 0.29 eV (31%) too low and the 3 recombinations 0.28 eV (22%) too high. In rev-vdW-DF2, 29 differences between them of over 0.2 eV (0.87 on average) were 58% off, and 86% had the right sign. So rev-vdW-DF2 missed our pass mark (0.2 eV and 25%, with differences under 50% off and 85% right in sign). RPBE met it. Trends between faces are barely tested. No measured case had a halogen, a precursor or a large ligand, or was on Mo or a silicide.", "A random 162 steps were searched again on PET-MAD alone, about three times as hard and from another seed. In rev-vdW-DF2 its top was over 0.1 eV lower (about 14% of a typical barrier) in 24, and that much higher in 11. Only 10 of the lower ones were converged saddles that lead to the products, and those were at most 0.5 eV lower.", "As a test of the program alone, VASP made r²SCAN+rVV10 single points on the same structures for 1099 steps of smaller fragments without spin. Its barriers differed from our DFT code's by a mean 0.004 eV (0.6% of their mean size), and by at most 0.03."], "outcome": "The top is a saddle that was converged on DFT's forces, with a negative curvature along its mode. DFT relaxations from its two sides gave the structures before and after it. Those could stop at 0.05 eV/Å, so either may be a shelf and no true minimum.", "top_above_the_reactants_eV": {"rev-vdW-DF2": 0.57, "r²SCAN+rVV10": 0.58, "optB88-vdW": 0.45, "RPBE": 0.67, "range": "0.22 eV, 39% of their mean size (0.13 eV without RPBE)"}, "top_above_the_free_molecule_eV": {"rev-vdW-DF2": -0.13, "r²SCAN+rVV10": -0.17, "optB88-vdW": -0.22, "RPBE": 0.61, "range": "0.83 eV, 294% of their mean size (0.09 eV without RPBE)", "signs": "differ, but only by RPBE's"}, "reaction_energy_eV": {"rev-vdW-DF2": -1.52, "r²SCAN+rVV10": -1.65, "optB88-vdW": -1.73, "RPBE": -1.18, "range": "0.55 eV, 36% of their mean size (0.21 eV without RPBE)", "signs": "agree"}, "rates": {"about": "By transition-state theory, at kT/h over the highest in free energy of the top and the two sides, with no tunnelling, diffusion or count of equivalent paths. Where two fragments meet, a constant is per site, and is to be multiplied by both coverages. The adsorbate's atoms vibrate harmonically on a rigid slab, with imaginary modes and those under 50 cm⁻¹ raised to that, which understates the entropy of what is loosely bound.", "°C": [200, 300, 400], "forward": {"rev-vdW-DF2_zero_point_change_to_the_top_eV": -0.02, "rev-vdW-DF2_prefactor_over_the_top_at_300_°C_per_s": "2.9e+12", "log10_rate_constant_per_s": {"rev-vdW-DF2": [6.7, 7.7, 8.4], "r²SCAN+rVV10": [6.5, 7.6, 8.3], "optB88-vdW": [7.9, 8.7, 9.3], "RPBE": [5.5, 6.8, 7.6], "range": [2.4, 1.9, 1.7], "range_without_RPBE": [1.4, 1.1, 1.0]}}, "backward": {"rev-vdW-DF2_zero_point_change_to_the_top_eV": -0.03, "rev-vdW-DF2_prefactor_over_the_top_at_300_°C_per_s": "7.8e+12", "log10_rate_constant_per_s": {"rev-vdW-DF2": [-9.1, -5.2, -2.5], "r²SCAN+rVV10": [-10.6, -6.4, -3.5], "optB88-vdW": [-10.1, -6.0, -3.2], "RPBE": [-6.6, -3.2, -0.7], "range": [4.0, 3.2, 2.8], "range_without_RPBE": [1.5, 1.2, 1.0]}}, "from_the_gas": {"about": "Of an ideal gas that is trapped at every collision, and then either leaves or takes this step, on 15 sites a nm².", "collisions_per_site_and_s_at_10_Pa": [15000.0, 14000.0, 13000.0], "log10_chance_per_collision": {"rev-vdW-DF2": [-2.7, -2.9, -3.0], "r²SCAN+rVV10": [-2.4, -2.6, -2.8], "optB88-vdW": [-1.8, -2.1, -2.4], "RPBE": [-10.6, -9.5, -8.6], "range": [8.8, 7.4, 6.2], "range_without_RPBE": [0.9, 0.8, 0.6]}}}, "in_rev-vdW-DF2": {"apart": {"CO*": "C to 3 Al and 1 Cu; O to 1 Al", "C*": "C to 4 Al and 1 Cu", "O*": "O to 3 Al"}, "along_the_path": {"before": {"eV_against_the_top_on_the_structures_mesh": -0.64, "parting_C1–O2_Å": 1.32, "bonded": "C to 3 Al and 1 Cu; O to 1 Al"}, "top": {"eV_against_the_top_on_the_structures_mesh": 0.0, "parting_C1–O2_Å": 1.94, "bonded": "C to 3 Al and 1 Cu; O to 2 Al"}, "after": {"eV_against_the_top_on_the_structures_mesh": -1.65, "parting_C1–O2_Å": 3.16, "bonded": "C to 4 Al and 1 Cu; O to 2 Al and 1 Cu"}}, "at_the_top": {"bonds_to_the_slab_Å": {"C1–Al(s)": [1.95, 2.0, 2.09], "C1–Cu(s)": [2.02], "O2–Al(s)": [1.81, 1.83]}, "bader_charge_e": -3.17, "bader_charges_e": {"C1": -1.77, "O2": -1.4}, "work_function_eV": {"clean": 4.6, "with_it": 4.63}, "d_band_centre_of_the_bonded_atoms_when_clean_eV": -3.3, "largest_move_of_a_slab_atom_Å": 0.43, "wavenumbers_cm-1": "337i 297 401 451 516 621", "structure_Å": "C1 0.00 0.00 -0.25; O2 -1.60 -0.59 0.66; Al(s) 0.05 -0.73 -2.06; Al(s) -1.88 0.90 -0.37; Cu(s) 1.88 -0.73 -0.24; Al(s) 0.80 1.82 -0.01; Al(s) -2.18 -2.20 0.08"}}, "notes": ["No barrier was sought between the gas and its adsorbed state."], "notes_on_the_results": {"doubts": ["C* moves an atom of the slab by 0.9 Å, so it doesn't simply lie on the face as that was cut."]}, "run_times": ["a search for a fragment's poses with the learned potential PET-MAD (74 atoms): 165 s on 16 vCPUs (AMD EPYC).", "a search for a step's saddles with the learned potential PET-MAD (74 atoms): 640 s on 16 vCPUs (AMD EPYC).", "rev-vdW-DF2 search for a saddle and its ends in our DFT code, with the learned potential PET-MAD choosing the steps (74 atoms): 564 s on 16 vCPUs (AMD EPYC).", "rev-vdW-DF2 relaxation of a slab in our DFT code (72 atoms): 53 s on 16 vCPUs (Intel Xeon).", "rev-vdW-DF2 single point on a slab in our DFT code, with a search for lower electronic states, 3 runs (72 to 74 atoms): 13 to 301 s each on 16 vCPUs (AMD EPYC, Intel Xeon).", "r²SCAN+rVV10 single point on a slab in our DFT code, with a search for lower electronic states, 2 runs (72 to 74 atoms): 140 to 148 s each on 16 vCPUs (AMD EPYC, Intel Xeon).", "optB88-vdW single point on a slab in our DFT code, with a search for lower electronic states, 2 runs (72 to 74 atoms): 34 to 37 s each on 16 vCPUs (AMD EPYC).", "RPBE single point on a slab in our DFT code, with a search for lower electronic states, 2 runs (72 to 74 atoms): 50 to 135 s each on 16 vCPUs (Intel Xeon).", "searches for saddles and their ends with a learned potential, and not DFT (74 atoms): 13 s on one shared H100.", "rev-vdW-DF2 force constants of an adsorbate by finite differences in our DFT code (74 atoms): 232 s on 16 vCPUs (Intel Xeon)."]}